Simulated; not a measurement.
{"formula": "La2O(CN2)2", "space_group": "C2/c", "property": "electronic permittivity and Born charges", "method": {"name": "HSE06 perturbation theory, with the ions held, on the structure from r²SCAN", "program": "dft", "known_error": "In our tests of HSE06 on 19 crystals without moments, the electronic permittivity was typically 2% from the measured one, and at worst 35% too low."}, "notes": ["Those differ slightly, which adds to the error of any difference between the runs, and can by itself fail a check.", "The indices and the reflectance, at normal incidence, hold well below the gap and above the vibrations, and the polarisability is by Clausius and Mossotti's relation. A single permittivity is a mean over directions, and the single index and the reflectance follow from the mean electronic permittivity. The principal indices are listed lowest first, and the birefringence is their spread.", "Tensors have x along a and y in the plane of a and b, and a Born tensor is that of the atom at its site's listed position, with a row for each direction of the field. An element's sites are numbered in the structure's order.", "The structure's stability wasn't tested in HSE06.", "The remaining notes are on the crystal's structure and ground state.", "The gap in r²SCAN is typically 20 to 30% too narrow, by our tests."], "caution": "Some of these results are doubtful; see the notes after them.", "structure": {"cell": {"a": 13.54, "b": 6.262, "c": 6.108, "beta": 104.76}, "sites": [["La", "8f", 0.1006, 0.2146, 0.0754], ["C", "8f", 0.1526, 0.2736, 0.6116], ["O", "4e", 0, 0.9741, 0.25], ["N", "8f", 0.0922, 0.3823, 0.4705], ["N", "8f", 0.2084, 0.1582, 0.7523]], "relaxed_in": "r²SCAN", "starting_structure": "a measured one from the Crystallography Open Database"}, "values": {"electronic_permittivity": 4.12, "refractive_index": 2.03, "principal_refractive_indices": [1.895, 2.011, 2.17], "birefringence": 0.275, "reflectance_below_the_gap": 0.115, "electronic_polarisability_Å3_per_formula_unit": 15.2, "electronic_permittivity_tensor": [[3.89, 0, 0.49], [0, 4.04, 0], [0.49, 0, 4.41]], "born_charges_e": [{"site": "La", "mean": 4.11, "tensor": [[3.93, 0.69, 0.09], [0.45, 4.09, -0.21], [0.07, 0.61, 4.31]]}, {"site": "C", "mean": 1.54, "tensor": [[1.01, -1.22, 1.5], [-1.17, 1.4, -1.81], [1.62, -2.03, 2.2]]}, {"site": "O", "mean": -2.58, "tensor": [[-2.3, 0, -0.04], [0, -2.34, 0], [-0.04, 0, -3.11]]}, {"site": "N1", "mean": -2.24, "tensor": [[-1.79, 0.59, -0.7], [0.6, -2.41, 0.51], [-0.91, 0.7, -2.53]]}, {"site": "N2", "mean": -2.11, "tensor": [[-2.0, 0.29, -0.86], [0.27, -1.91, 0.83], [-0.76, 0.76, -2.42]]}]}, "ground_state": {"method": "r²SCAN", "program": "dft", "energy_above_hull_meV_per_atom": 0, "magnetic_order": "none"}, "notes_on_the_results": {"notes": ["The field's k-mesh was a little too coarse. So HSE06's response is corrected by two thirds of the change that r²SCAN shows from that mesh to a converged one, since HSE06's electronic permittivity changed by about that share in our tests. Uncorrected, the mean electronic permittivity is 4.08."]}, "run_times": {"this_property": ["HSE06 single point (18 atoms, 15 k-points): 12 s on 16 vCPUs (AMD EPYC).", "HSE06 DFPT permittivity and Born charges with their ground state (18 atoms, 15 k-points): 6.0 min on 16 vCPUs (AMD EPYC).", "r²SCAN DFPT permittivity and Born charges with their ground state (18 atoms, 15 k-points): 30 s on 16 vCPUs (AMD EPYC).", "r²SCAN DFPT permittivity and Born charges with their ground state (18 atoms, 48 k-points, further k-points of its own for the field's response): 14 s on 16 vCPUs (AMD EPYC).", "Together these used 1.9 vCPU-hours."]}}